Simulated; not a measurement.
{"formula": "TaV5W6", "space_group": "Immm", "property": "relaxed structure and formation energy", "method": {"name": "r²SCAN", "program": "our DFT code", "known_error": "On alloys and other crystals with few anions or none in our tests, it missed measured formation enthalpies by 0.05 eV per atom and volumes by 1.5% on average. Its competing phases and elements may have used any of our builds. Put on one zero, their energies agreed within 0.13 meV per atom in nine of ten, but about one magnetic run in fifty ended in another state."}, "notes": ["A learned potential took the relaxation's first steps, and DFT finished it. No distortion of lower symmetry was looked for, except any that an order of spins or orbitals brings, so the crystal may be unstable against one.", "The values with spin–orbit coupling rest on a further run, with no atom moved. All the others leave it out. In our tests on six compounds, our DFT code and VASP differed by 0.01 eV per atom on average in the coupling's effect on the formation energy.", "The hull is built from a list of measured and predicted phases of these elements, in the same method. Most of those were relaxed by a learned potential and then loosely by DFT, which in a few left the potential's cell as it was.", "In our tests the cohesive energies of 22 transition metals missed by 0.4 eV per atom on average, and a compound carries its elements' errors in proportion.", "The states at the Fermi level are averaged over about 0.1 eV.", "A label such as V1 counts that element's sites, in the structure's order.", "The formation energy is relative to bcc Ta, bcc V and bcc W.", "Our list of phases has no other structure of this formula, so none was compared."], "structure": {"cell": {"a": 4.39, "b": 6.199, "c": 13.092}, "sites": [["Ta", "2a", 0, 0, 0], ["V", "2d", 0.5, 0, 0.5], ["V", "4i", 0, 0, 0.3328], ["V", "4j", 0.5, 0, 0.1676], ["W", "4h", 0, 0.2428, 0.5], ["W", "8l", 0, 0.2537, 0.1696]], "relaxed_in": "r²SCAN", "before_relaxation": {"source": "a calculated one from the Alexandria database", "space_group": "Immm", "cell": {"a": 4.399, "b": 6.245, "c": 13.197}, "sites": [["Ta", "2a", 0, 0, 0], ["V", "2d", 0.5, 0, 0.5], ["V", "4i", 0, 0, 0.3327], ["V", "4j", 0.5, 0, 0.1676], ["W", "4h", 0, 0.2428, 0.5], ["W", "8l", 0, 0.2536, 0.1695]]}}, "values": {"formation_energy_eV_per_atom": -0.059, "energy_above_hull_meV_per_atom": 54, "cohesive_energy_eV_per_atom": 6.65, "band_gap_eV": 0.0, "states_at_fermi_level_per_eV_per_atom": 0.82, "unenhanced_sommerfeld_coefficient_mJ_per_K2_per_mol_of_atoms": 1.92, "density_g_per_cm3": 14.35, "volume_Å3_per_atom": 14.84, "magnetic_order": "none", "formation_energy_with_spin_orbit_eV_per_atom": -0.048, "band_gap_with_spin_orbit_eV": 0.0, "states_at_fermi_level_with_spin_orbit_per_eV_per_atom": 0.83, "dimensions_of_bonding": 3, "is_polar": false, "nearest_neighbours_Å": {"V–W": 2.62, "Ta–W": 2.71}, "neighbours": {"Ta": "8 W (4 at 2.71 and 4 at 2.72 Å) and 6 V at 3.10 Å", "V1": "8 W (4 at 2.66 and 4 at 2.69 Å), 2 Ta at 3.10 Å and 4 V at 3.10 Å", "V2": "8 W (2 at 2.65, 2 at 2.66 and 4 at 2.67 Å) and 6 V (2 at 3.08 and 4 at 3.10 Å)", "V3": "8 W (2 at 2.62, 4 at 2.70 and 2 at 2.71 Å), 4 V (2 at 3.08 and 2 at 3.10 Å) and 2 Ta at 3.10 Å", "W1": "6 V (4 at 2.66 and 2 at 2.71 Å), 2 Ta at 2.71 Å and 6 W (1 at 3.01, 4 at 3.12 and 1 at 3.19 Å)", "W2": "7 V at 2.62 to 2.70 Å, 1 Ta at 2.72 Å and 6 W at 3.04 to 3.15 Å"}, "lowest_mixture_of_other_formulas": [{"formula": "VW2", "space_group": "I4/mmm", "share_of_atoms": 0.375, "formation_energy_eV_per_atom": -0.096, "structure_is_from": "OQMD"}, {"formula": "V4W5", "space_group": "C2/m", "share_of_atoms": 0.375, "formation_energy_eV_per_atom": -0.09, "structure_is_from": "OQMD"}, {"formula": "Ta2V3W", "space_group": "R-3m", "share_of_atoms": 0.25, "formation_energy_eV_per_atom": -0.171, "structure_is_from": "Alexandria"}], "energy_above_that_mixture_meV_per_atom": 54}, "notes_on_the_results": {"notes": ["No lower state came from starting with parallel or opposed spins."]}, "run_times": {"relaxation_and_ground_state": ["The learned potential PET-OMat, first guess at the structure, which DFT may not use (12 atoms): 8 s on 4 vCPUs (AMD EPYC).", "Our DFT code, r²SCAN single point, 20 runs (12 atoms): from 23 s (48 k-points, spin-polarised) to 89 s (200 k-points, spin-polarised, light settings) on 4 vCPUs (Intel Xeon), summing to 14 min.", "Our DFT code, r²SCAN relaxation, 2 runs (12 atoms, 5 steps): 10 s (480 k-points) and 22 s (192 k-points) on 16 vCPUs.", "Our DFT code, r²SCAN single point with band energies (12 atoms, 243 k-points, bands at 220 k-points): 9 s on 16 vCPUs (AMD EPYC).", "Our DFT code, r²SCAN single point with density of states (12 atoms, 135 k-points, 1,080-point k-mesh for the density of states): 14 s on 16 vCPUs (Intel Xeon).", "Our DFT code, r²SCAN+SOC single point with density of states (12 atoms, 135 k-points, 1,080-point k-mesh for the density of states): 49 s on 16 vCPUs (Intel Xeon).", "Together these used 86 vCPU-minutes."]}}